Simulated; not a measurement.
{"material": "amorphous Al₈₆Hf₁₄ oxide", "family": "amorphous high-κ oxides", "design": {"base": "Al", "second": "Hf", "second_percent": 14, "third": null, "third_percent": 0, "fourth": null, "fourth_percent": 0, "nitrogen": 0}, "nominal_atomic_percent": {"Al": 33.46, "Hf": 5.45, "O": 61.09}, "method": "One cell of this glass, which learned potentials quenched from the melt and DFT then relaxed. One cell's values scatter about the glass's. Springs kept the hot anions from pairing. So fast a quench leaves more disorder than a real glass has, and the composition may really crystallise or unmix. VASP then calculated the cells in r²SCAN+rVV10 at one k-point, without spin. A cell counts as relaxed if no force is over 0.15 eV/Å. A learned potential proposes how the ions follow a strain or a field, and directions in which it slides are pinned. That can leave one cell's modulus a fifth too high. The moduli are Voigt's averages, an upper bound. Neighbours are counted within 1.32 times the cation's usual distance to its three nearest anions, and their means are over the cations. The mean bond length averages each kind of bond's median. The formation energy is from the elements' crystals and molecules, whose runs had their own cutoff and k-meshes, with no correction. The electrons' responses are plain r²SCAN's. The spectrum is of independent electrons on a finer mesh, with the empty bands raised by HSE06's shift. Tauc's line is fitted where α is 30,000 to 200,000 per cm, and no gap is given where it ends well below the cells' lowest transitions. The index is at 633 nm, from ε∞ in a finite field, with that spectrum's dispersion.", "check_against_measurements": {"summary": "Against measurements on dense films and bulk glasses of oxides and oxynitrides, this method's mean error, and its root-mean-square error in a change, were: density 1% low and 5% (45 cases); Young's modulus 18% low and 21% (29 cases); index 1% high and 3% (34 cases); dielectric constant κ 3% low and 37% (76 cases); Tauc gap 13% low and 23% (31 cases, and 1 with no value). Over amorphous materials of all sorts, they were 1% high and 2% for 50 bond lengths, and 1% high and 13% for 53 coordination numbers. No formation energy or thermal conductivity was compared.", "properties": {"density": {"bar": "met", "least_change_taken_as_resolved": "12%"}, "Young's modulus": {"bar": "missed, with an error in a change of 21% (23% among films), against a bar of 11% and 64% for predicting no change", "least_change_taken_as_resolved": "26%"}, "refractive index": {"bar": "missed, with an error in a change of 4.1% among films, against a bar of 3.5% and 19% for predicting no change", "least_change_taken_as_resolved": "7%"}, "dielectric constant κ": {"bar": "missed, with an error in a change of 37% (45% among films), against a bar of 15% and 90% for predicting no change", "least_change_taken_as_resolved": "57%"}, "Tauc gap": {"bar": "missed, with an error in a change of 23%, against a bar of 9% and 39% for predicting no change", "least_change_taken_as_resolved": "26%"}, "mean bond length": {"bar": "missed, with an error in a change of 2.7% among films, against a bar of 2% and 22% for predicting no change", "least_change_taken_as_resolved": "4%"}, "mean coordination number": {"bar": "missed, with an error in a change of 13% (15% among films), against a bar of 10% and 69% for predicting no change", "least_change_taken_as_resolved": "17%"}}}, "atoms_in_the_cell": {"Al": 34, "Hf": 6, "O": 63}, "density_g_per_cm3": 4.459, "youngs_modulus_gpa": 155.548, "mean_coordination": 4.825, "mean_bond_length_angstrom": 1.867, "formation_energy_ev_per_atom": -3.303, "static_dielectric_constant": 10.069, "refractive_index": 1.767, "tauc_gap_ev": 5.944, "bulk_modulus_gpa": 117.792, "shear_modulus_gpa": 60.765, "electronic_dielectric_constant": 3.065, "hse06_gap_between_levels_at_gamma_ev": 5.136, "failures": [], "structure_from_the_learned_potential": {"cubic_cell_side_angstrom": 10.369, "positions_angstrom": {"Al": [[6.37, 1.279, 3.897], [7.155, 4.144, 0.736], [7.866, 0.809, 7.737], [8.924, 2.526, 2.599], [5.779, 6.647, 4.325], [0.634, 1.184, 3.507], [5.578, 8.161, 2.155], [4.759, 4.217, 5.62], [5.009, 9.542, 5.505], [8.396, 6.962, 2.234], [1.963, 9.743, 5.66], [3.769, 7.155, 6.693], [4.277, 7.378, 9.698], [8.842, 5.972, 9.806], [4.161, 9.896, 8.114], [7.556, 3.962, 4.881], [1.736, 6.016, 5.586], [9.797, 4.546, 7.224], [8.183, 9.563, 5.016], [0.458, 8.344, 3.598], [10.362, 4.973, 3.221], [2.485, 3.362, 4.537], [6.349, 10.323, 10.31], [4.797, 4.371, 8.868], [1.825, 9.21, 0.51], [1.225, 6.986, 8.802], [10.049, 1.572, 6.33], [7.195, 3.8, 7.939], [8.129, 9.977, 2.033], [4.549, 5.675, 1.4], [2.85, 7.259, 2.762], [3.651, 1.656, 10.22], [4.536, 3.112, 2.428], [9.831, 7.719, 6.546]], "Hf": [[6.612, 8.121, 7.694], [9.219, 8.841, 9.725], [2.146, 2.353, 7.747], [1.943, 4.357, 0.34], [9.854, 1.636, 10.267], [3.304, 0.301, 2.884]], "O": [[3.268, 8.962, 6.828], [4.053, 3.851, 3.921], [5.345, 1.329, 10.32], [10.258, 6.007, 6.313], [8.285, 3.985, 6.448], [4.595, 6.546, 3.059], [2.175, 2.006, 3.501], [9.508, 1.283, 8.292], [4.951, 1.46, 2.871], [7.536, 9.682, 8.667], [3.101, 0.751, 8.662], [9.104, 9.368, 3.514], [3.18, 3.115, 6.168], [7.837, 7.187, 8.936], [5.292, 7.776, 5.624], [1.321, 0.81, 6.491], [2.099, 6.781, 7.199], [6.435, 4.332, 9.54], [3.97, 5.501, 9.963], [5.63, 9.974, 7.082], [10.209, 7.02, 10.118], [3.354, 2.951, 1.151], [1.241, 5.209, 9.067], [6.459, 10.0, 4.555], [10.226, 1.449, 1.976], [0.383, 10.032, 10.275], [9.935, 1.978, 4.567], [3.984, 8.788, 2.679], [6.933, 7.4, 3.177], [2.843, 0.258, 0.902], [5.519, 4.312, 7.256], [1.186, 2.546, 9.743], [9.832, 6.689, 3.243], [0.49, 4.289, 1.703], [0.368, 8.72, 5.468], [8.094, 8.148, 6.173], [5.318, 7.153, 0.748], [5.689, 4.284, 1.753], [8.852, 4.598, 8.726], [8.23, 0.293, 0.33], [6.918, 2.121, 8.09], [1.252, 4.634, 4.475], [8.43, 2.948, 0.897], [3.552, 3.158, 9.003], [8.731, 4.089, 3.511], [3.625, 0.004, 4.904], [1.478, 8.277, 1.981], [8.622, 8.376, 1.244], [2.545, 7.991, 9.722], [5.103, 9.082, 9.415], [8.56, 0.49, 6.14], [0.432, 3.151, 6.948], [1.939, 7.268, 4.279], [6.293, 5.169, 4.944], [3.632, 5.697, 5.674], [7.768, 1.226, 2.889], [6.385, 2.669, 4.884], [4.907, 7.004, 8.05], [8.077, 5.666, 1.025], [6.378, 9.613, 1.609], [1.422, 10.012, 3.789], [0.013, 8.271, 8.088], [2.767, 5.797, 1.694]]}}, "structure_relaxed_by_dft": {"cubic_cell_side_angstrom": 10.372, "positions_angstrom": {"Al": [[6.376, 1.277, 3.893], [7.154, 4.152, 0.74], [7.875, 0.801, 7.744], [8.93, 2.53, 2.593], [5.773, 6.649, 4.328], [0.629, 1.184, 3.517], [5.574, 8.168, 2.155], [4.764, 4.22, 5.618], [5.016, 9.545, 5.509], [8.396, 6.969, 2.234], [1.967, 9.741, 5.658], [3.775, 7.155, 6.697], [4.275, 7.378, 9.705], [8.844, 5.984, 9.811], [4.158, 9.894, 8.118], [7.561, 3.963, 4.886], [1.743, 6.024, 5.586], [9.802, 4.553, 7.231], [8.184, 9.563, 5.014], [0.458, 8.35, 3.6], [10.365, 4.977, 3.229], [2.485, 3.365, 4.542], [6.349, 10.325, 10.309], [4.796, 4.38, 8.868], [1.823, 9.209, 0.511], [1.225, 6.986, 8.803], [10.058, 1.558, 6.343], [7.199, 3.809, 7.949], [8.137, 9.979, 2.027], [4.545, 5.68, 1.409], [2.845, 7.268, 2.761], [3.649, 1.659, 10.22], [4.538, 3.108, 2.429], [9.831, 7.725, 6.546]], "Hf": [[6.608, 8.122, 7.694], [9.222, 8.857, 9.718], [2.142, 2.358, 7.756], [1.948, 4.367, 0.341], [9.864, 1.641, 10.273], [3.297, 0.31, 2.879]], "O": [[3.273, 8.959, 6.828], [4.054, 3.85, 3.92], [5.342, 1.325, 10.335], [10.262, 6.014, 6.315], [8.281, 4.014, 6.455], [4.59, 6.557, 3.061], [2.176, 2.007, 3.509], [9.526, 1.251, 8.295], [4.952, 1.457, 2.877], [7.527, 9.683, 8.678], [3.107, 0.754, 8.661], [9.104, 9.37, 3.508], [3.179, 3.128, 6.173], [7.841, 7.188, 8.929], [5.308, 7.78, 5.634], [1.335, 0.809, 6.49], [2.108, 6.775, 7.206], [6.431, 4.344, 9.545], [3.961, 5.498, 9.973], [5.63, 9.977, 7.089], [10.221, 7.023, 10.116], [3.347, 2.949, 1.156], [1.239, 5.198, 9.058], [6.463, 10.005, 4.557], [10.233, 1.447, 1.98], [0.388, 10.037, 10.278], [9.937, 1.977, 4.581], [3.976, 8.796, 2.659], [6.93, 7.403, 3.174], [2.839, 0.261, 0.896], [5.522, 4.308, 7.257], [1.198, 2.546, 9.75], [9.831, 6.693, 3.249], [0.492, 4.289, 1.711], [0.362, 8.729, 5.468], [8.097, 8.157, 6.178], [5.314, 7.155, 0.75], [5.685, 4.284, 1.753], [8.853, 4.605, 8.734], [8.245, 0.295, 0.326], [6.95, 2.128, 8.108], [1.254, 4.642, 4.481], [8.429, 2.955, 0.895], [3.557, 3.161, 9.007], [8.738, 4.085, 3.517], [3.627, 10.355, 4.893], [1.471, 8.28, 1.984], [8.634, 8.375, 1.233], [2.545, 7.992, 9.73], [5.11, 9.077, 9.41], [8.564, 0.478, 6.146], [0.419, 3.146, 6.961], [1.941, 7.281, 4.284], [6.299, 5.171, 4.936], [3.646, 5.708, 5.666], [7.771, 1.226, 2.878], [6.393, 2.668, 4.883], [4.909, 6.999, 8.06], [8.074, 5.675, 1.027], [6.39, 9.606, 1.599], [1.422, 10.017, 3.787], [0.012, 8.266, 8.089], [2.759, 5.805, 1.697]]}}, "run_times": ["melt and quench on the learned potential PET-MAD-S 1.6, 6 runs (100 to 103 atoms): 2,833 to 3,914 s each on 4 vCPUs (Intel Xeon).", "r²SCAN+rVV10 relaxation in VASP, 6 runs (100 to 103 atoms): 230 to 356 s each on 16 vCPUs (AMD EPYC, Intel Xeon).", "r²SCAN response to a field in VASP, 4 runs (100 to 103 atoms): 511 to 815 s each on 16 vCPUs (AMD EPYC, Intel Xeon).", "r²SCAN+rVV10 force constants in VASP, 4 runs (100 to 103 atoms): 363 to 607 s each on 16 vCPUs (AMD EPYC, Intel Xeon).", "r²SCAN+rVV10 elastic constants in VASP, 6 runs (100 to 103 atoms): 562 to 1,075 s each on 16 vCPUs (AMD EPYC, Intel Xeon).", "HSE06 levels in VASP, 4 runs (100 to 103 atoms): 101 to 160 s each on 16 vCPUs (AMD EPYC, Intel Xeon).", "r²SCAN optical spectrum in VASP, 4 runs (100 to 103 atoms): 309 to 583 s each on 16 vCPUs (AMD EPYC, Intel Xeon)."]}